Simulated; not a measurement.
{"defect": "N in place of O", "place": "7.3 Å from the electrode's outer plane at interface 1, in the monoclinic ZrO₂", "stack": "monoclinic ZrO₂(010) between TiN(001) electrodes with 5.5 more O per nm²", "series": ["N in place of O, in a stack of monoclinic ZrO₂(010) between TiN(001) electrodes with 5.5 more O per nm², by its depth"], "model": "The clean cell has 300 atoms and an area of 108 Å², with sides of 10.7 and 10.8 Å. It repeats the electrode and the oxide with no vacuum, so it's a shorted capacitor with two interfaces, whose outer planes of metal are 22.0 Å apart. The electrode is 5 atomic planes of rock-salt TiN(001). It's strained by +3.3% and −2.3% in the plane, to fit the oxide, which has r²SCAN's lattice. The oxide has 6 O atoms beyond its formula for each interface. From interface 1 to 2, its planes of 8 cations have 14, 16, 16, 16, 16, 16, 16 and 14 O atoms before, between and after them. The learned potential PET-MAD annealed its faces from 2200 K, with springs that kept the electrode whole and the layers from mixing. r²SCAN took the lowest of 3 such stacks, tried 14 local disturbances on it (none of the last round lowered it by over 0.06 eV), and relaxed its atoms and period. It is one model, and a real interface has many structures.", "method": "Plane-wave PAW DFT, with waves that fade out about a cutoff of 510 eV and end at 561, a shifted 2×2×1 k-mesh and 0.2 eV of Gaussian smearing, extrapolated to none. The meta-GGA r²SCAN and the screened hybrid HSE06 each relaxed all the atoms, and the meta-GGA LAK is a single point on r²SCAN's structures. Each functional's last run had a search for lower electronic states, and a free spin unless a note says otherwise. A hybrid gives the oxide the widest gap of these, and is the least suited to the metal. The learned potential PET-MAD relaxed 13 starts at this site. r²SCAN relaxed 2 of the resulting forms, and then the lowest with its ions moved as for a higher and a lower charge. HSE06 began from r²SCAN's lowest, from any near rival of another charge, and with those moves if a level lay near the Fermi level. Before r²SCAN's lowest form was chosen, another learned potential relaxed 64 distortions of the best so far, which gave no new form to try. The lattice is the clean stack's. Every formation energy includes r²SCAN's step to a 4×4×1 mesh, which is −0.04 eV. The oxide's band edges are its bulk's in the same functional, lined up by the potential at its inner atoms. The cell is neutral, so any charge on the defect comes from the electrodes, whose Fermi level sets it. Every value is for this cell's 9.2 × 10¹³ defects per cm², with no correction to a lone defect. Inside the oxide that density favours smaller charges, lowers a positive defect's levels and raises a negative one's. No value has vibrations or temperature.", "known_errors": "Against 10 measured barriers for electrons, in stacks with stoichiometric interfaces, HSE06 was 1.34 eV off on average (42% of their size), mostly too low. That failed our check, as it did no better between like cases than predicting no change. Against 8 measured barriers for electrons, in stacks with oxidised interfaces, HSE06 was 0.80 eV off on average (25% of their size), mostly too low. That failed our check, as it did no better between like cases than predicting no change. A defect's shift of the barrier had the measured sign in 9 of 9 cases in HSE06, as a median over sites, though 7 of those medians were under 0.1 eV. No formation energy or size of a shift was checked. Where this model's barriers differ from a real gate's, a defect inside the oxide can take another charge there, and its energy differs by about its charge times that. In r²SCAN, doubling the cell's area (at one k-point) lowered the formation energies of charged defects inside the oxide by 0.07 to 0.21 eV in HfO₂ (four cases, averaging 3.5% of their mean size) and by 0.4 to 0.5 eV in SiO₂ (three, 23%). It moved two in amorphous Al₂O₃ by −0.1 and +0.7 eV, the second of which had rebuilt the small cell's glass, and two at an interface by up to 0.06 eV. A harder search, from other random starts, agreed within 0.02 eV in 22 of 23 sampled cases, and lowered one O vacancy in a glass by 1.4 eV (23%). Both used only PET-MAD. Further starts from another learned potential lowered 5 of 50 cases by over 0.1 eV, by a median of 0.4 eV (19%) and up to 4.8, and the method says whether this case had those. No search annealed, so a lower form can still be missed, above all in a glass.", "conventions": "A formation energy exchanges atoms with N₂ molecules and O₂ molecules. Edges and peaks count from the Fermi level, and the near atoms' places from the defect, with z rising through the oxide from interface 1 to 2. The barrier runs from the Fermi level to the oxide's conduction edge, and HSE06's is for its own relaxed stack. The bands' shift fades towards a far electrode because the two are shorted. A peak is one in the density of Kohn–Sham states on the oxide's atoms near the defect, between −5 and +2.8 eV, and isn't a charge transition level. An orbital of both spins that lay wholly on those atoms would count as two states. The defect's charge state counts from the clean site, and is inferred from the count of electrons, the spin and the electrode's gain of Bader electrons, where those agree. Other charge states are given if they were found within 0.7 eV in r²SCAN, or 0.35 in HSE06. The electrode's gain is a tenth to four fifths of the charge, since the oxide's polarisation offsets part of it, and its outer layer can take part.", "the_site_in_the_clean_stack_in_r²SCAN": [{"atom": "O173", "bonds_angstrom": ["Zr 2.05", "Zr 2.08", "Zr 2.16"], "bader_charge": -1.32}], "formation_energy_eV": {"HSE06": 4.04, "LAK": 4.17, "r²SCAN": 4.15}, "inferred_charge_state": {"HSE06": "−1", "LAK": "−1", "r²SCAN": "−1"}, "electron_barrier_of_the_clean_interface_eV": {"HSE06": 1.65, "LAK": 1.42, "r²SCAN": 1.39}, "agreement_of_the_functionals": {"formation_energy": "the same sign in all, with a spread of 0.13 eV, or 3% of its mean size"}, "relaxed_structure": {"HSE06": {"bonds_angstrom": {"N301": {"Zr158": 1.98, "Zr181": 2.03, "Zr177": 2.08}}, "largest_move_of_a_host_atom_angstrom": {"within 5 Å": 0.08, "beyond": 0.1}, "near_atoms_angstrom": {"N301": [0.0, 0.0, 0.0], "Zr158": [1.0, -1.05, -1.36], "Zr181": [0.11, 1.63, 1.21], "Zr177": [-1.58, -1.09, 0.79], "O168": [-0.4, -2.55, -0.31], "O185": [-1.59, 0.59, 2.0], "O161": [-2.71, -0.03, -0.56], "O162": [2.69, 0.0, -0.65], "O165": [-1.29, 2.61, -0.27], "O170": [1.38, 2.62, -0.3], "O198": [1.07, 0.6, 2.73], "O150": [1.16, 0.62, -2.72], "O194": [-0.24, -2.04, 2.36], "O172": [2.26, -2.51, -0.31], "Zr153": [-2.49, 1.58, -1.74], "O137": [-1.42, 0.56, -3.14], "O146": [-0.2, -2.09, -2.88]}}, "r²SCAN": {"bonds_angstrom": {"N301": {"Zr158": 1.99, "Zr181": 2.04, "Zr177": 2.09}}, "largest_move_of_a_host_atom_angstrom": {"within 5 Å": 0.08, "beyond": 0.06}}}, "electrons": {"HSE06": {"oxide_edges_nearest_the_defect_in_the_clean_stack_eV": {"valence": -3.54, "conduction": 1.67}, "those_edges_as_the_layer_of_defects_shifts_them_eV": {"valence": -3.28, "conduction": 1.93}, "peaks_that_it_adds_in_that_gap": [{"eV": -2.59, "state": "filled", "states_on_the_near_atoms": 3.4, "mostly_on": ["N301"]}], "bader_electrons_gained_by_the_electrode": -0.38, "bader_charges": {"N301": -1.64, "Zr158": 2.63, "Zr181": 2.66, "Zr177": 2.67}, "their_changes_from_the_clean_stack": {"Zr158": -0.11, "Zr181": -0.08, "Zr177": -0.07}, "spin_on_the_near_atoms_muB": 0.0, "shift_of_the_oxide's_bands_eV_by_distance_from_that_interface": {"4 Å": 0.15, "8 Å": 0.26, "12 Å": 0.22, "15 Å": 0.15, "18 Å": 0.06}}, "LAK": {"oxide_edges_nearest_the_defect_in_the_clean_stack_eV": {"valence": -2.83, "conduction": 1.46}, "those_edges_as_the_layer_of_defects_shifts_them_eV": {"valence": -2.57, "conduction": 1.72}, "peaks_that_it_adds_in_that_gap": [{"eV": -1.96, "state": "filled", "states_on_the_near_atoms": 3.4, "mostly_on": ["N301"]}], "bader_electrons_gained_by_the_electrode": -0.36, "bader_charges": {"N301": -1.64, "Zr158": 2.62, "Zr181": 2.65, "Zr177": 2.66}, "their_changes_from_the_clean_stack": {"Zr158": -0.11, "Zr181": -0.07, "Zr177": -0.06}, "spin_on_the_near_atoms_muB": 0.0, "shift_of_the_oxide's_bands_eV_by_distance_from_that_interface": {"4 Å": 0.16, "8 Å": 0.26, "12 Å": 0.23, "15 Å": 0.15, "18 Å": 0.08}}, "r²SCAN": {"oxide_edges_nearest_the_defect_in_the_clean_stack_eV": {"valence": -2.72, "conduction": 1.43}, "those_edges_as_the_layer_of_defects_shifts_them_eV": {"valence": -2.46, "conduction": 1.69}, "peaks_that_it_adds_in_that_gap": [{"eV": -1.86, "state": "filled", "states_on_the_near_atoms": 3.4, "mostly_on": ["N301"]}], "bader_electrons_gained_by_the_electrode": -0.35, "bader_charges": {"N301": -1.61, "Zr158": 2.58, "Zr181": 2.62, "Zr177": 2.63}, "their_changes_from_the_clean_stack": {"Zr158": -0.1, "Zr181": -0.07, "Zr177": -0.06}, "spin_on_the_near_atoms_muB": 0.0, "shift_of_the_oxide's_bands_eV_by_distance_from_that_interface": {"4 Å": 0.16, "8 Å": 0.26, "12 Å": 0.23, "15 Å": 0.15, "18 Å": 0.08}}}, "run_times": ["search of the defect's forms with the learned potential PET-MAD (300 atoms): 200 s on 16 vCPUs (AMD EPYC).", "relaxation with r²SCAN (300 atoms): 106 s on 16 vCPUs (AMD EPYC).", "single point with r²SCAN, 2 runs (300 atoms): 220 to 576 s each on 32 vCPUs (AMD EPYC).", "relaxation with r²SCAN, 4 runs (300 atoms): 563 to 1,702 s each on 32 vCPUs (AMD EPYC 9755).", "relaxations with a learned potential, and not DFT (300 atoms): 15 s on one shared H100.", "single point with r²SCAN, 2 runs (300 atoms): 19 to 48 s each on one H100.", "single point with HSE06 (300 atoms): 459 s on one H200.", "relaxation with HSE06 (300 atoms): 44 s on one H200.", "single point with HSE06, 2 runs (300 atoms): 235 to 255 s each on one H100.", "relaxation with HSE06 (300 atoms): 69 s on one H100.", "single point with LAK (300 atoms): 577 s on 32 vCPUs (AMD EPYC).", "single point with LAK (300 atoms): 59 s on one H100."]}